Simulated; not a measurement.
{"formula": "WMoSeS3", "space_group": "P3m1", "property": "spin–orbit splittings at the band edges", "method": {"name": "r²SCAN with spin–orbit coupling", "program": "dft", "known_error": "In our tests on 11 semiconductors with no atom heavier than tellurium, r²SCAN's split-off energies were typically 5% under the measured ones (in Carrier and Wei, arXiv:cond-mat/0403409), while its gaps are usually too narrow, and its spin splittings have had only one test against measurement (Sakano et al., arXiv:1205.3005)."}, "notes": ["The bands, and so the gap, were made self-consistent with spin–orbit coupling, with no atom moved.", "Coordinates of k are in the reciprocal axes of the conventional cell."], "caution": "The crystal's structure or ground state is in some doubt; see the notes after the results.", "values": {"r²SCAN_gap_without_the_coupling_eV": 0.78, "r²SCAN_gap_with_the_coupling_eV": 0.76, "valence_top_at": "Γ", "conduction_bottom_at": "near k = (0.33, 0.33, 0.11)", "valence_spin_splitting_meV": 0, "valence_spin_splitting_coefficient_α_eV_Å": "under 0.05", "conduction_spin_splitting_meV": 3}, "structure": {"cell": {"a": 3.201, "c": 25.276}, "sites": [["W", "1a", 0, 0, 0], ["W", "1b", "1/3", "2/3", 0.2461], ["Mo", "1a", 0, 0, 0.4917], ["Mo", "1b", "1/3", "2/3", 0.7455], ["Se", "1a", 0, 0, 0.6784], ["Se", "1a", 0, 0, 0.8125], ["S", "1a", 0, 0, 0.1847], ["S", "1a", 0, 0, 0.3075], ["S", "1b", "1/3", "2/3", 0.0614], ["S", "1b", "1/3", "2/3", 0.4305], ["S", "1b", "1/3", "2/3", 0.5529], ["S", "1b", "1/3", "2/3", 0.9386]], "relaxed_in": "r²SCAN+rVV10", "starting_structure": "a calculated one from the Alexandria database"}, "ground_state": {"method": "r²SCAN+rVV10", "program": "dft", "energy_above_hull_meV_per_atom": 10, "magnetic_order": "none"}, "notes_on_the_results": {"notes": ["Without the coupling, neither edge is a threefold level that lies clear of the other bands, so no split-off energy is given.", "Spins at the valence edge: the band's two branches lie within 1 meV of each other. Near Γ they have no splitting that is linear in k, or one with a coefficient under 0.05 eV Å. The fit gives about 0.011, which is too small to be resolved here.", "Spins at the conduction edge: the band's two branches lie 3.0 meV apart. The edge is a valley away from the k-points at which time reversal makes them meet, so it has no linear coefficient.", "The remaining notes are on the crystal's structure and ground state.", "At its size, the gap in r²SCAN+rVV10 is typically 20 to 40% too narrow, by our tests, and can be under half the real one."]}, "run_times": {"this_property": ["r²SCAN single point, 2 runs (12 atoms): 10 s (49 k-points) and 19 s (225 k-points) on 4 vCPUs (AMD EPYC).", "r²SCAN single point with band energies (12 atoms, 144 k-points, bands at 122 k-points): 15 s on 16 vCPUs (AMD EPYC).", "r²SCAN single point with band energies, 2 runs (12 atoms, 144 k-points): 19 s (bands at 21 k-points) and 24 s (bands at 38 k-points) on 4 vCPUs (AMD EPYC).", "r²SCAN+SOC single point with band energies (12 atoms, 144 k-points, with a search for the band edges over many further k-points): 46 s on 16 vCPUs (AMD EPYC).", "Together these used 21 vCPU-minutes."]}}